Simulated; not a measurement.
{"formula": "Cu3Au4Al", "space_group": "I4/mmm", "property": "Mössbauer parameters", "of": {"nucleus": "197Au"}, "method": {"name": "r²SCAN", "program": "dft", "known_error": "Those of linear gold(I) were 11 to 38% too small, and those of square-planar gold(III) up to 1.9 mm/s off, most of all where the measured one is near zero."}, "notes": ["Spin–orbit coupling is left out, which can move the gradients at and beside Au. In our tests it moved some heavy elements' by next to nothing, and Bi's in Bi₂Se₃ by over half."], "values": {"sites": {"Au": {"isomer_shift_mm_per_s": null, "quadrupole_splitting_mm_per_s": -0.66, "Vzz_1e21_V_per_m2": -5.99, "asymmetry": 0.53, "Vzz_axis": "at right angles to c"}}}, "structure": {"cell": {"a": 4.245, "c": 13.149}, "sites": [["Cu", "2a", 0, 0, 0], ["Cu", "4e", 0, 0, 0.2491], ["Au", "8g", 0, 0.5, 0.1249], ["Al", "2b", 0, 0, 0.5]], "relaxed_in": "r²SCAN", "starting_structure": "a calculated one from the Alexandria database"}, "ground_state": {"method": "r²SCAN", "program": "dft", "energy_above_hull_meV_per_atom": 0, "magnetic_order": "none"}, "notes_on_the_results": {"notes": ["The parameters are for atoms at rest. Velocities are for the γ ray of 77.3 keV. The splitting has the sign of eQVzz, for the ground level's tabulated quadrupole moment Q of +547 mb (Stone, IAEA, INDC(NDS)-0833, 2021).", "At Au the isomer shift comes out as +1.97 mm/s.", "At Au, a coarser mesh of k-points changes the quadrupole splitting by 0.03 mm/s.", "By Löwdin's projections in the DFT code, Au's d orbitals hold 9.71 electrons, and dxy + dx²−y² − (dxz + dyz)/2 − dz² is −0.03, with z along the axis of Vzz. These counts move charge from anions to cations, so they compare only between sites with like neighbours, and to about 0.03 electron. A positive imbalance makes Vzz more positive, but uneven p orbitals, which aren't counted, often outweigh it.", "The isomer shift is against a source in Pt, from the density at the nucleus by a straight line that is fitted to the measured shifts of 12 sites. It misses those by nearly a fifth of their range, so the shift isn't given as a value."]}, "run_times": {"this_property": ["r²SCAN single point with electric field gradients (8 atoms, 4,000 k-points): 78 s on 4 vCPUs (Intel Xeon).", "r²SCAN single point with electric field gradients on a coarser k-mesh as a check (8 atoms, 1,728 k-points): 34 s on 4 vCPUs (Intel Xeon).", "r²SCAN single point (8 atoms, 800 k-points): 27 s on 4 vCPUs (AMD EPYC).", "Together these used 9.3 vCPU-minutes."]}}